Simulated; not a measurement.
{"material": "amorphous Pb₄₈Te₅₂ oxide", "nominal_atomic_percent": {"O": 60.32, "Pb": 19.05, "Te": 20.63}, "how_its_cells_were_made": "The learned potential PET-MAD-S 1.6 cooled 6 melts of about 100 atoms (starting temperature 3400 to 3900 K) at 75 to 86 K/ps, with its pressure corrected to DFT's, to 45% of their starting temperature, and then to 300 K in a few ps. VASP, in r²SCAN+rVV10 without spin, then relaxed each glass's atoms and volume at 0 K. Springs kept the hot anions from pairing. So fast a quench leaves more disorder than a real glass has, and the composition may really crystallise or unmix.", "cell": "Number 5 of 6. One cell's values scatter about the glass's.", "atoms_in_the_cell": {"O": 61, "Pb": 19, "Te": 21}, "structure": {"method": "A learned potential's quench, last relaxed in r²SCAN+rVV10 by our DFT code.", "cubic_cell_side_angstrom": 12.367, "positions_angstrom": {"O": [[8.67, 5.29, 10.74], [8.93, 9.27, 8.12], [5.37, 8.05, 1.46], [4.98, 2.63, 8.84], [2.85, 4.2, 8.82], [2.88, 9.45, 2.82], [10.85, 0.13, 4.16], [2.22, 4.33, 3.73], [3.14, 1.53, 10.59], [1.62, 1.75, 2.57], [2.11, 6.93, 7.3], [5.96, 0.18, 2.1], [6.19, 7.65, 9.02], [7.07, 5.98, 0.62], [8.73, 11.16, 5.67], [1.58, 6.7, 10.54], [9.24, 2.65, 5.82], [10.59, 12.12, 10.31], [3.56, 6.23, 2.54], [10.73, 6.95, 4.04], [1.67, 8.94, 12.32], [11.0, 6.66, 10.02], [2.67, 2.06, 5.07], [8.44, 5.63, 5.64], [0.38, 8.81, 4.2], [11.34, 2.63, 8.7], [11.54, 6.58, 6.81], [9.92, 9.95, 3.42], [7.74, 0.91, 11.96], [11.33, 1.93, 0.99], [7.73, 11.06, 9.92], [7.24, 8.84, 11.79], [11.27, 4.46, 5.11], [5.33, 5.12, 9.94], [8.74, 6.43, 8.32], [10.76, 9.78, 11.8], [3.85, 9.08, 8.0], [6.38, 3.01, 5.95], [4.04, 7.94, 11.1], [5.45, 5.75, 7.23], [2.84, 9.04, 5.46], [5.77, 2.71, 11.36], [5.75, 10.21, 4.13], [2.22, 1.68, 7.81], [3.09, 11.05, 10.7], [0.37, 11.77, 12.15], [1.31, 3.98, 6.58], [0.15, 4.11, 2.16], [7.86, 1.93, 9.37], [6.6, 10.69, 7.55], [8.8, 4.66, 2.83], [7.04, 10.22, 1.71], [7.93, 1.77, 3.78], [9.76, 6.51, 0.58], [0.62, 10.81, 2.38], [4.9, 2.78, 2.9], [1.03, 12.31, 9.3], [11.83, 4.12, 11.78], [6.0, 0.34, 4.83], [2.19, 4.89, 0.68], [6.41, 5.86, 3.68]], "Pb": [[4.94, 11.12, 6.12], [6.77, 2.33, 1.8], [7.51, 7.74, 6.98], [4.6, 6.1, 0.36], [11.19, 12.1, 1.69], [11.31, 8.49, 2.42], [4.92, 4.37, 4.51], [8.68, 11.02, 11.97], [6.84, 3.95, 8.14], [2.39, 11.01, 0.67], [12.34, 1.13, 7.58], [5.61, 9.63, 10.1], [4.53, 8.06, 3.71], [3.93, 0.88, 3.31], [0.65, 5.48, 8.54], [12.07, 6.39, 12.04], [10.11, 2.83, 3.68], [10.21, 2.16, 10.5], [10.01, 4.41, 7.1]], "Te": [[2.95, 3.24, 7.08], [6.95, 11.46, 3.31], [0.46, 3.0, 0.59], [4.08, 3.38, 10.34], [7.21, 8.36, 1.23], [2.28, 8.44, 10.63], [8.66, 5.04, 0.35], [11.9, 10.83, 10.73], [2.18, 8.79, 7.22], [1.18, 2.72, 4.1], [6.59, 1.16, 10.51], [8.27, 6.16, 3.85], [9.17, 7.04, 10.03], [1.75, 5.62, 2.33], [12.09, 6.17, 5.09], [2.91, 0.05, 9.39], [4.68, 6.51, 8.76], [7.59, 1.59, 5.64], [8.38, 11.05, 8.1], [10.44, 10.87, 4.99], [1.61, 10.21, 3.95]]}}, "density": {"method": "The volume that VASP's r²SCAN+rVV10 gave after the learned potential's quench.", "known_error": "It was 4% from the measured density (root mean square) in 45 oxide glasses and dense films.", "g_per_cm3": 6.67}, "thermal_conductivity": {"method": "Calculated by the harmonic theory of Allen and Feldman, in r²SCAN+rVV10 without spin, by our plane-wave PAW DFT code. That relaxed the cell's atoms again at its volume, to 0.003 eV/Å, and found its force constants by perturbation theory, at 500 eV and Γ. They were interpolated to 4×4×4 wavevectors, with the long-ranged forces of the Born charges. A mode's diffusivity sums its couplings to the others by the heat flux, and we gave that sum's delta function a Gaussian's standard deviation of 0.67 meV, which is four spacings of the lower half of the modes. The modes have Bose–Einstein statistics, and the structure is frozen at every temperature. Anharmonicity, the long free paths of sound waves, any electrons' heat and a film's interfaces are left out.", "known_error": "It usually reads low, and it failed its check on films. For about 55 bulk oxide glasses at room temperature, it gave a median 0.8 of the measured value, and 0.65 to 1.1 for eight in ten. About a quarter of those were measured as diffusivities, which we multiplied by our own heat capacities. For 19 oxide and nitride films the median was 0.8 too, but that range was 0.5 to 1.6, and it predicted the changes between one laboratory's films no better than assuming none. In–Zn and In–Ga–Zn oxides read 0.45 to 0.75, and no oxide of Hf or Zr could be checked. Other temperatures are nearly unchecked, and the cold values can be much lower still, as Si₃N₄'s was at 100 K.", "cautions": ["Some of these results are doubtful; see the notes after them."], "at_300_k_w_per_m_k": 0.352, "along_x_y_and_z_at_300_k_w_per_m_k": [0.348, 0.351, 0.358], "by_temperature_w_per_m_k": {"100 K": 0.23, "150 K": 0.278, "200 K": 0.312, "250 K": 0.335, "300 K": 0.352, "400 K": 0.374, "500 K": 0.386, "600 K": 0.393}, "notes_on_the_results": {"cautions": ["In this cell, some interpolated modes away from Γ are imaginary, and are left out."]}}, "dielectric_response": {"method": "Perturbation theory in r²SCAN+rVV10 by our DFT code, on a shifted 2×2×2 mesh, with the ions' part from the harmonic modes at Γ. One soft mode can dominate that part in a cell.", "known_error": "These weren't themselves checked against measurements. In 356 oxide cells both constants were a median 2% above those of a method in VASP, whose static constant erred by about 25% against measured oxides. That one was 1.6 to 1.8 times too high for five of nine films with much La or Zr, and only 0.4 to 0.6 of the four highest measured constants, those of Nb₂O₅, SrTa₂O₆, LaLuO₃ and a bismuth borate.", "electronic_dielectric_constant": 4.51, "static_dielectric_constant": 20.5, "mean_born_charges_e": {"O": -2.21, "Pb": 3.11, "Te": 3.61}}, "run_times": ["r²SCAN+rVV10 relaxation, perturbation theory with a field and Allen–Feldman sums in our DFT code (101 atoms): 863 s on 16 vCPUs (AMD EPYC)."]}